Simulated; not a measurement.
{"formula": "Zr6AuZn5", "space_group": "Immm", "property": "relaxed structure and formation energy", "method": {"name": "r²SCAN", "program": "dft", "known_error": "On alloys and other crystals with few anions or none in our tests, it missed measured formation enthalpies by 0.05 eV per atom and volumes by 1.5% on average. Its competing phases and elements may have used any of our builds. Put on one zero, their energies agreed within 0.13 meV per atom in nine of ten, but about one magnetic run in fifty ended in another state."}, "notes": ["A learned potential took the relaxation's first steps, and DFT finished it. No distortion of lower symmetry was looked for, except any that an order of spins or orbitals brings, so the crystal may be unstable against one.", "The values with spin–orbit coupling rest on a further run, with no atom moved. All the others leave it out.", "The hull is built from a list of measured and predicted phases of these elements, in the same method. Most of those were relaxed by a learned potential and then loosely by DFT, which in a few left the potential's cell as it was.", "In our tests the cohesive energies of 22 transition metals missed by 0.4 eV per atom on average, and a compound carries its elements' errors in proportion.", "The states at the Fermi level are averaged over about 0.1 eV.", "A label such as Zr1 counts that element's sites, in the structure's order.", "The formation energy is relative to ω-Zr (lower in r²SCAN than its usual form), fcc Au and hcp Zn.", "Our list of phases has no other structure of this formula, so none was compared."], "values": {"formation_energy_eV_per_atom": -0.328, "energy_above_hull_meV_per_atom": 40, "cohesive_energy_eV_per_atom": 4.07, "band_gap_eV": 0.0, "states_at_fermi_level_per_eV_per_atom": 0.64, "unenhanced_sommerfeld_coefficient_mJ_per_K2_per_mol_of_atoms": 1.51, "density_g_per_cm3": 7.93, "volume_Å3_per_atom": 18.69, "magnetic_order": "none", "formation_energy_with_spin_orbit_eV_per_atom": -0.335, "band_gap_with_spin_orbit_eV": 0.0, "states_at_fermi_level_with_spin_orbit_per_eV_per_atom": 0.63, "dimensions_of_bonding": 3, "is_polar": false, "nearest_neighbours_Å": {"Zr–Zn": 2.87, "Zr–Au": 2.92}, "neighbours": {"Zr1": "6 Zn (2 at 2.87, 2 at 2.88 and 2 at 2.90 Å), 2 Au at 2.92 Å and 6 Zr (1 at 3.24, 4 at 3.37 and 1 at 3.40 Å)", "Zr2": "7 Zn at 2.87 to 2.91 Å, 1 Au at 2.93 Å and 6 Zr at 3.28 to 3.37 Å", "Au": "8 Zr (4 at 2.92 and 4 at 2.93 Å) and 6 Zn (2 at 3.32 and 4 at 3.34 Å)", "Zn1": "8 Zr (4 at 2.87 and 4 at 2.91 Å) and 2 Au at 3.32 Å", "Zn2": "8 Zr (2 at 2.88, 2 at 2.90 and 4 at 2.91 Å), 4 Zn (2 at 3.32 and 2 at 3.36 Å) and 2 Au at 3.34 Å", "Zn3": "8 Zr (2 at 2.87, 2 at 2.88 and 4 at 2.89 Å) and 6 Zn (2 at 3.32 and 4 at 3.36 Å)"}, "lowest_mixture_of_other_formulas": [{"formula": "ZrZn", "space_group": "Pm-3m", "share_of_atoms": 0.833, "formation_energy_eV_per_atom": -0.322, "structure_is_from": "the Materials Project"}, {"formula": "ZrAu", "space_group": "P4/nmm", "share_of_atoms": 0.167, "formation_energy_eV_per_atom": -0.599, "structure_is_by_analogy": true}], "energy_above_that_mixture_meV_per_atom": 40}, "structure": {"cell": {"a": 4.747, "b": 6.642, "c": 14.226}, "sites": [["Zr", "4g", 0, 0.2559, 0], ["Zr", "8l", 0, 0.2473, 0.3314], ["Au", "2b", 0, 0.5, 0.5], ["Zn", "2c", 0.5, 0.5, 0], ["Zn", "4i", 0, 0, 0.1654], ["Zn", "4j", 0.5, 0, 0.3326]], "relaxed_in": "r²SCAN", "before_relaxation": {"source": "a calculated one from the Alexandria database", "space_group": "Immm", "cell": {"a": 4.776, "b": 6.675, "c": 14.319}, "sites": [["Zr", "4g", 0, 0.2565, 0], ["Zr", "8l", 0, 0.2468, 0.3312], ["Au", "2b", 0, 0.5, 0.5], ["Zn", "2c", 0.5, 0.5, 0], ["Zn", "4i", 0, 0, 0.1648], ["Zn", "4j", 0.5, 0, 0.3325]]}}, "notes_on_the_results": {"notes": ["No lower state came from starting with parallel or opposed spins."]}, "run_times": {"relaxation_and_ground_state": ["The learned potential PET-MAD, first guess at the structure, which DFT may not use (12 atoms): 12 s on 4 vCPUs (AMD EPYC).", "r²SCAN single point, 8 runs (12 atoms): from 9 s (144 k-points, light settings) to 33 s (144 k-points, spin-polarised, light settings) on 4 vCPUs, summing to 2.6 min.", "r²SCAN single point, 5 runs: from 9 s (12 atoms, 432 k-points) to 41 s (24 atoms, 120 k-points, spin-polarised, light settings) on 16 vCPUs (AMD EPYC), summing to 2.4 min.", "r²SCAN relaxation (12 atoms, 200 k-points, 5 steps): 12 s on 16 vCPUs (AMD EPYC).", "r²SCAN single point with band energies (12 atoms, 192 k-points, bands at 175 k-points): 18 s on 16 vCPUs (AMD EPYC).", "r²SCAN single point with density of states (12 atoms, 72 k-points, 576-point k-mesh for the density of states): 11 s on 16 vCPUs (AMD EPYC).", "r²SCAN+SOC single point with density of states (12 atoms, 72 k-points, 576-point k-mesh for the density of states): 29 s on 16 vCPUs (AMD EPYC).", "Together these used 67 vCPU-minutes."]}}